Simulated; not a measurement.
{"formula": "Ag3CrO4Cl", "space_group": "P4/nmm", "property": "dielectric response", "method": {"name": "r²SCAN perturbation theory, at 0 K", "program": "dft", "known_error": "In our tests against measurements, in r²SCAN, electronic permittivities over 5, in transition metals' compounds, were typically 16% too high (12 crystals)."}, "notes": ["In our tests on crystals that have gaps under 1.5 eV and no Pb or Bi, the electronic permittivity was up to 40% off.", "The indices and the reflectance, at normal incidence, hold well below the gap and above the vibrations, and the polarisability is by Clausius and Mossotti's relation. A single permittivity is a mean over directions, and the single index and the reflectance follow from the mean electronic permittivity. The principal indices are listed lowest first, and the birefringence is their spread.", "Tensors have x along a and y in the plane of a and b, and a Born tensor is that of the atom at its site's listed position, with a row for each direction of the field. An element's sites are numbered in the structure's order.", "The listed frequencies are harmonic, at Γ and transverse, with each degenerate set given once, and a negative one is imaginary. Stability away from Γ wasn't calculated.", "The remaining notes are on the crystal's structure and ground state.", "The gap in r²SCAN is typically 20 to 30% too narrow, by our tests."], "structure": {"origin_choice": 2, "cell": {"a": 7.356, "c": 5.266}, "sites": [["Ag", "2c", 0.25, 0.25, 0.383], ["Ag", "4d", 0, 0, 0], ["Cr", "2b", 0.75, 0.25, 0.5], ["Cl", "2c", 0.25, 0.25, 0.8615], ["O", "8i", 0.25, 0.5691, 0.3123]], "relaxed_in": "r²SCAN", "starting_structure": "a measured one from the Crystallography Open Database"}, "values": {"static_permittivity": null, "electronic_permittivity": 5.55, "ionic_permittivity": null, "refractive_index": 2.36, "principal_refractive_indices": [2.318, 2.375, 2.375], "birefringence": 0.057, "reflectance_below_the_gap": 0.163, "electronic_polarisability_Å3_per_formula_unit": 20.5, "static_permittivity_tensor": null, "electronic_permittivity_tensor": [[5.64, 0, 0], [0, 5.64, 0], [0, 0, 5.37]], "born_charges_e": [{"site": "Ag1", "mean": 1.24, "tensor": [[1.22, 0, 0], [0, 1.22, 0], [0, 0, 1.29]]}, {"site": "Ag2", "mean": 1.38, "tensor": [[1.37, -0.01, -0.1], [-0.01, 1.37, -0.1], [0.2, 0.2, 1.4]]}, {"site": "Cr", "mean": 3.85, "tensor": [[3.81, 0, 0], [0, 3.81, 0], [0, 0, 3.91]]}, {"site": "Cl", "mean": -1.18, "tensor": [[-1.23, 0, 0], [0, -1.23, 0], [0, 0, -1.09]]}, {"site": "O", "mean": -1.67, "tensor": [[-0.69, 0, 0], [0, -2.59, -1.6], [0, -1.25, -1.73]]}], "infrared_active_frequencies_cm-1": [33, 43, 63, 77, 96, 116, 118, 174, 196, 254, 362, 405, 847, 869], "permittivity_that_each_adds": null, "other_optical_frequencies_cm-1": [-51, 33, 38, 49, 52, 54, 56, 74, 81, 150, 171, 190, 248, 324, 341, 350, 350, 362, 380, 812, 829, 835, 850], "highest_polar_longitudinal_frequency_cm-1": 917}, "ground_state": {"method": "r²SCAN", "program": "dft", "energy_above_hull_meV_per_atom": 4, "magnetic_order": "none"}, "notes_on_the_results": {"notes": ["The static permittivity is too unsure to count as a result. A vibration at Γ is imaginary, at 51i cm⁻¹, so in r²SCAN the crystal would distort, unless zero-point motion or heat holds it. The ions' response holds only at a minimum. Moving the atoms along the vibration at 51i cm⁻¹ would lower the space group to P4/n. As calculated, the static permittivity would be 11.3 in the plane of a and b and 11.3 along c, with a mean of 11.3.", "The lowest optical vibration's kinetic energy is 100% O, and the highest one's 66% O and 34% Cr.", "The structure's symmetry forbids piezoelectricity."]}, "run_times": {"this_property": ["r²SCAN DFPT Γ-point phonons, permittivity and Born charges with their ground state (18 atoms, 48 k-points, further k-points of its own for the field's response): 59 s on 16 vCPUs (Intel Xeon)."]}}